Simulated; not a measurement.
{"formula": "PbBrF", "space_group": "P4/nmm", "property": "relaxed structure and ground state", "method": {"name": "PBEsol", "program": "dft", "in_general": "The crystal is relaxed with density functional theory in a plane-wave PAW code, using PBEsol, a GGA functional, with spin. DFT starts from a learned potential's guess (PET-MAD or PET-OMat) where that lies near the starting structure, and from the starting structure too where the guess goes far. A few collinear magnetic orders are tried wherever a moment survives, and the relaxation keeps the starting symmetry unless such an order lowers it. All this is at 0 K, for perfectly ordered crystals, without zero-point energy, spin–orbit coupling, a Hubbard U or long-range dispersion forces.", "caveats": ["Spin–orbit coupling, which is left out, may narrow this gap. In our tests on 186 insulators with lead, pooled over methods from PBE and r²SCAN to hybrids and G₀W₀, it took 0.3 eV off the gap in the median, and up to 1.4."]}, "values": {"volume_Å3_per_atom": 21.65, "density_g_per_cm3": 7.83, "formation_energy_eV_per_atom": -1.647, "band_gap_eV": 2.46, "least_direct_gap_eV": 2.46, "magnetic_order": "none"}, "structure": {"origin_choice": 2, "cell": {"a": 4.146, "c": 7.557}, "sites": [["Pb", "2c", 0.25, 0.25, 0.194], ["Br", "2c", 0.25, 0.25, 0.6472], ["F", "2a", 0.75, 0.25, 0]], "relaxed_in": "PBEsol", "starting_structure": "a measured one from the Crystallography Open Database", "before_relaxation": {"space_group": "P4/nmm", "origin_choice": 2, "cell": {"a": 4.18, "c": 7.59}, "sites": [["Pb", "2c", 0.25, 0.25, 0.195], ["Br", "2c", 0.25, 0.25, 0.65], ["F", "2a", 0.75, 0.25, 0]]}}, "measured": ["Measured at an unlisted temperature: a = 4.180 Å and c = 7.590 Å (Bannister, Mineralogical Magazine and Journal of the Mineralogical Society, 1935; COD 9011785). Cells that old were often given in kX units, and so may be 0.2% too short. The relaxed volume is 2.0% smaller. In the measured cell, the relaxed fractional coordinates put every atom within 0.03 Å of its measured place."], "notes_on_the_results": {"notes": ["Relaxed PbBrF: space group P4/nmm, 6 atoms in the primitive cell, 21.65 Å³ per atom, 7.83 g/cm³", "Neighbours: Pb has 4 F at 2.54 Å and 5 Br (4 at 3.17 and 1 at 3.42 Å). Br has 5 Pb (4 at 3.17 and 1 at 3.42 Å). F has 4 Pb at 2.54 Å.", "Formation energy: −1.647 eV per atom, from fcc Pb (space group Fm-3m), solid Br₂ (space group Cmce) and F₂ molecules.", "Magnetism: no moments survive from a start with parallel spins.", "Band gap (PBEsol): 2.46 eV, direct, at Z. Spin–orbit coupling, which is left out, may narrow this gap. In our tests on 186 insulators with lead, pooled over methods from PBE and r²SCAN to hybrids and G₀W₀, it took 0.3 eV off the gap in the median, and up to 1.4."]}, "run_times": {"this_calculation": ["PBEsol single point (6 atoms, 64 k-points, spin-polarised): 4 s on 4 vCPUs (AMD EPYC).", "PBEsol relaxation, 2 runs (6 atoms): 6 s (294 k-points, 5 steps) and 8 s (64 k-points, 7 steps) on 4 vCPUs (AMD EPYC).", "PBEsol single point with band energies, 2 runs (6 atoms, 64 k-points): 3 s (bands at 65 k-points) and 3 s (bands at 22 k-points) on 4 vCPUs (AMD EPYC).", "Together these used 96 vCPU-seconds."]}}